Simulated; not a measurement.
{"subject": "A step of wet etching: the B–O bond of BF₂–OSi(OH)₃, attacked in water by HO₂⁻, keeping its O–O bond, with 3 further water molecules", "context": "The cluster is a free molecule that stands for one site of borosilicate glass, with no lattice to hold it. The etchant is met in the SC-1 clean. Clusters and etchants are crossed systematically, so this needn't be a workable etch, and one step's rate isn't a film's etch rate.", "cluster_smiles": "O[Si](O)(O)[O:2][B:1](F)F", "etchant_smiles": "[O-:3]O", "numbered_atoms": "1 is the centre, 2 leaves it, and 3 or an atom like it attacks. Protons on N, O, S and halogens are free to move, so the names are of the starting forms.", "total_charge": -1, "method": {"search": "A learned potential (OrbMol-v2), with a correction for the solvent that we fitted to DFT, searched at random for the complexes, intermediates and saddles, with protons passing directly or by way of the other molecules. It kept only paths on which the named etchant breaks the named bond, though a water may bind the centre too, and which leave the cluster's other bonds whole. So an attack by another of the molecules, on another bond or on a capping group may be faster. Most of that search ran on a quicker network that we taught to copy the potential, which then refined the lowest. All structures are closed shells, so no path by way of radicals, or of the solid's own electrons and holes, was searched.", "structures_and_vibrations": "B3LYP-D4 in PySCF, in a C-PCM continuum of water with SMD's radii (but at least 2 Å for metals), then converged the lowest candidates, followed each saddle downhill to both its ends by relaxations in short steps, and gave the vibrations, by differences of its forces. Its basis is def2-SVP on H to F, and def2-TZVP on heavier atoms without the main groups' f functions, with diffuse functions on N, chalcogens and halogens. Every structure, vibration and energy here is from DFT or beyond. ", "energies": "Final energies are single points by PySCF, in the def2-TZVPD basis with density fitting, in SMD's continuum of water at 25 °C, with SMD18's radii for Br and I and at least 2 Å for each metal. Elements past Kr have def2's scalar-relativistic core potentials, and there is no other relativity, no spin–orbit coupling and no counterpoise correction. The second continuum is C-PCM, with 1.2 times the van der Waals radii (1.32 Å for H, and at least 2.4 Å for metals) and no surface tensions. The values in a vacuum are on the same structures. There most ions with two or more negative charges don't bind their last electrons, which only the basis holds in. CCSD(T) is a composite estimate of its basis limit in a vacuum, with ωB97M-V's solvation energy added: Hartree–Fock in quadruple zeta, MP2's correlation extrapolated from triple and quadruple zeta (both by PySCF), and Psi4's DLPNO-CCSD(T) less its local MP2 in triple zeta, with its normal cut-offs, but for a tight one on pairs and looser ones on triples. The bases are jun-cc-pV(n+d)Z for H, B to F and Al to Cl, cc-pwCVnZ for the d block, and aug-cc-pwCVnZ less its highest diffuse shell for the heavier p block, with core potentials from Cu on. The d block's outer cores and the heavier p block's d shells are correlated, and other cores are frozen. On 14 small reactions of ours, the local approximation was 0.014 eV (0.6% of their mean size) from canonical CCSD(T) on average, and at most 0.04 eV (3%), and bound every complex a little too weakly.", "charges_and_bond_orders": "Charges, Wiberg's bond orders (both in intrinsic atomic orbitals) and frontier levels are ωB97M-V's in SMD. Atoms are numbered by their lines in that point's own structure, and angles are in degrees.", "free_energies": "A free energy adds to each method's energy the zero-point and thermal terms of a rigid rotor and harmonic oscillator, with Grimme's free-rotor entropy for soft modes, at 1 mol/L. Each state is the lowest arrangement that was found for it, with no symmetry number or entropy of conformers, so values are for one bond. Changes of conformer and of hydrogen bonds, the moves of protons away from an intermediate's centre or within the reactants' and products' complexes, and a metal's uptake of water are all taken to be fast.", "barriers_and_rates": "The barrier is the largest rise in free energy along the path, from the separate reactants, their complex, or any intermediate that is reached before that rise's top. B3LYP-D4, with estimated thermal terms, judges which minima off the path are so reached. But where such a minimum seemed deep enough to raise the barrier, and its way in lay within about 30 kJ/mol of that top, ωB97M-V at 25 °C settles it for all methods. Every method's barrier is along the path that is lowest by ωB97M-V, which needn't be its own lowest. Rates are Eyring's, with no tunnelling or recrossing. The continuum is that of pure water at 25 °C at every temperature, which is a rough stand-in for a hot or concentrated bath, and its own entropy is counted in the energy. Bringing molecules together costs a gas's entropy here, so a barrier from the separate reactants probably grows too fast with temperature, by roughly 15 kJ/mol in 100 K, and these rates give no reliable activation energy."}, "known_errors": "These calculations missed their check against measurements, in every method. On 31 measured rates of molecules in water, ωB97M-V's barriers are 13 kJ/mol (17%) off on average, which is over a hundredfold in rate. It orders 49 of 53 clearly different pairs of molecules' rates rightly, but its differences are about as far off as the measured ones are large. Against 19 etch rates of Si, Ge and their compounds, each taken as one site's barrier, it's 27 kJ/mol (30%) off, and orders only 16 of 21 clear pairs rightly, so it doesn't predict selectivities. Its 22 activation energies are 30 kJ/mol (51%) too low on average. No molecule tested an oxidation, fluoride's attack on Si, or any bond of Si or Ge but Si–O, and nothing tested HfO₂, ZrO₂, a low-k film or any III–V compound but AlN. For four reactions of fluoroborates, ωB97M-V's barriers are 16 kJ/mol (17%) off on average. In our own tests, three new searches in place of the one, with an earlier and less thorough way of following them up, moved 102 barriers by 4 kJ/mol (6%) on average, 13 of them by over 10, and by at most 26. Converging and vibrating the structures again in a triple-zeta basis on every atom moved 21 smaller cases' barriers by 1.2 kJ/mol (1.4%) on average, and by at most 4. The forces leave out the grid's response. Adding it, on a finer grid, moved 34 structures' free energies by 0.3 kJ/mol on average (0.4% of a typical barrier), and by at most 3.", "separate_reactants": {"about": "The zero of every level is the cluster alone at 1 mol/L, and the etchant together with its waters at 1 mol/L, each in the continuum. The etchant's waters are arranged as in a further search, for forms with fewer hydrogen bonds, whose softer vibrations lower the free energy. ", "cluster": {"centre": "B6", "centre's_charge": 1.18, "centre's_neighbours": [{"atoms": "B6–O5", "group": "O(Si), which leaves", "length_ang": 1.337, "bond_order": 1.03, "charge": -0.87, "hydrogen_bonds_accepted": 0}, {"atoms": "B6–F7", "group": "F", "length_ang": 1.334, "bond_order": 0.87, "charge": -0.44, "hydrogen_bonds_accepted": 0, "angle_from_the_leaving_atom": 121}, {"atoms": "B6–F8", "group": "F", "length_ang": 1.338, "bond_order": 0.86, "charge": -0.44, "hydrogen_bonds_accepted": 0, "angle_from_the_leaving_atom": 123}], "highest_filled_eV": -11.896, "lowest_empty_eV": 0.485}, "etchant_with_its_waters": {"molecules": "HO₂⁻ + 3 H₂O", "highest_filled_eV": -8.871, "imaginary_modes_counted_as_real_per_cm": ["54i"]}}, "mechanism": "associative: the centre takes a new group, and the bond breaks afterwards", "lowest_path_found": [{"point": "the reactants' complex", "molecules": "BSiH₂O₄F₂⁻ + H₂O₂ + 3 H₂O", "free_energy_at_25_C_kJ_per_mol": {"ωB97M-V": -12.9, "PBE0-D3(BJ)": -15.8, "r²SCAN-D4": -19.1, "LC-ωPBE-D3(BJ)": -8.9, "ωB97M-V in C-PCM": -21.1}, "energy_without_thermal_terms_by_ωB97M-V_kJ_per_mol": -89.9, "centre": "B6", "centre's_charge": 1.15, "centre's_neighbours": [{"atoms": "B6–O5", "group": "O(Si), which leaves", "length_ang": 1.329, "bond_order": 1.07, "charge": -0.87, "hydrogen_bonds_accepted": 0}, {"atoms": "B6–F7", "group": "F", "length_ang": 1.34, "bond_order": 0.86, "charge": -0.44, "hydrogen_bonds_accepted": 0, "angle_from_the_leaving_atom": 121}, {"atoms": "B6–F8", "group": "F", "length_ang": 1.341, "bond_order": 0.85, "charge": -0.44, "hydrogen_bonds_accepted": 0, "angle_from_the_leaving_atom": 124}]}, {"point": "held point 1", "what": "No lower saddle was found for this part, in which B6–O9 forms, H15 moves from O11 to O3 and H18 moves from O9 to O11. In its place this is the structure relaxed with B6–O9 held apart, from which DFT falls to the bonded side when it's let go.", "force_left_on_that_bond_eV_per_ang": 0.07, "free_energy_at_25_C_kJ_per_mol": {"ωB97M-V": -0.1, "PBE0-D3(BJ)": -2.8, "r²SCAN-D4": -6.2, "LC-ωPBE-D3(BJ)": 5.4, "ωB97M-V in C-PCM": -7.7}, "energy_without_thermal_terms_by_ωB97M-V_kJ_per_mol": -83.4, "centre": "B6", "centre's_charge": 1.13, "centre's_neighbours": [{"atoms": "B6–O5", "group": "O(Si), which leaves", "length_ang": 1.327, "bond_order": 1.07, "charge": -0.87, "hydrogen_bonds_accepted": 0}, {"atoms": "B6–F7", "group": "F", "length_ang": 1.342, "bond_order": 0.85, "charge": -0.45, "hydrogen_bonds_accepted": 0, "angle_from_the_leaving_atom": 124}, {"atoms": "B6–F8", "group": "F", "length_ang": 1.343, "bond_order": 0.85, "charge": -0.45, "hydrogen_bonds_accepted": 0, "angle_from_the_leaving_atom": 121}, {"atoms": "B6–O9", "group": "OH(O)", "length_ang": 3.098, "bond_order": 0.03, "charge": -0.45, "hydrogen_bonds_accepted": 0, "angle_from_the_leaving_atom": 91}]}, {"point": "intermediate 1", "what": "an adduct", "molecules": "BSiH₄O₆F₂⁻ + 3 H₂O", "free_energy_at_25_C_kJ_per_mol": {"ωB97M-V": -99.7, "PBE0-D3(BJ)": -98.8, "r²SCAN-D4": -102.8, "LC-ωPBE-D3(BJ)": -98.4, "ωB97M-V in C-PCM": -108.9}, "energy_without_thermal_terms_by_ωB97M-V_kJ_per_mol": -190.8, "centre": "B6", "centre's_charge": 1.0, "centre's_neighbours": [{"atoms": "B6–O5", "group": "O(Si), which leaves", "length_ang": 1.438, "bond_order": 0.81, "charge": -0.93, "hydrogen_bonds_accepted": 0}, {"atoms": "B6–F7", "group": "F", "length_ang": 1.42, "bond_order": 0.71, "charge": -0.53, "hydrogen_bonds_accepted": 0, "angle_from_the_leaving_atom": 109}, {"atoms": "B6–F8", "group": "F", "length_ang": 1.42, "bond_order": 0.7, "charge": -0.52, "hydrogen_bonds_accepted": 0, "angle_from_the_leaving_atom": 112}, {"atoms": "B6–O10", "group": "O(O)", "length_ang": 1.493, "bond_order": 0.69, "charge": -0.44, "hydrogen_bonds_accepted": 1, "angle_from_the_leaving_atom": 114}]}, {"point": "saddle 1", "what": "Between the two ends of its descents, H23 moves from O13 to O5.", "unstable_mode_per_cm": "474i", "that_mode_mostly_changes": ["O13–H23", "O5–H23"], "free_energy_at_25_C_kJ_per_mol": {"ωB97M-V": -33.8, "PBE0-D3(BJ)": -39.0, "r²SCAN-D4": -47.0, "LC-ωPBE-D3(BJ)": -37.1, "ωB97M-V in C-PCM": -36.7}, "energy_without_thermal_terms_by_ωB97M-V_kJ_per_mol": -111.9, "note": "By ωB97M-V, with the thermal terms, it lies under a neighbouring minimum, and so is no barrier from that side.", "centre": "B6", "centre's_charge": 1.02, "centre's_neighbours": [{"atoms": "B6–O5", "group": "OH(Si), which leaves", "length_ang": 1.499, "bond_order": 0.67, "charge": -0.82, "hydrogen_bonds_accepted": 0}, {"atoms": "B6–F7", "group": "F", "length_ang": 1.406, "bond_order": 0.74, "charge": -0.51, "hydrogen_bonds_accepted": 0, "angle_from_the_leaving_atom": 107}, {"atoms": "B6–F8", "group": "F", "length_ang": 1.408, "bond_order": 0.72, "charge": -0.51, "hydrogen_bonds_accepted": 0, "angle_from_the_leaving_atom": 110}, {"atoms": "B6–O10", "group": "O(O)", "length_ang": 1.46, "bond_order": 0.75, "charge": -0.48, "hydrogen_bonds_accepted": 0, "angle_from_the_leaving_atom": 111}], "other_changing_bonds": [{"atoms": "O5–H23", "length_ang": 1.173, "bond_order": 0.43}, {"atoms": "O13–H23", "length_ang": 1.243, "bond_order": 0.39}]}, {"point": "intermediate 2", "what": "an adduct", "molecules": "BSiH₄O₆F₂⁻ + 3 H₂O", "free_energy_at_25_C_kJ_per_mol": {"ωB97M-V": -32.1, "PBE0-D3(BJ)": -33.6, "r²SCAN-D4": -40.6, "LC-ωPBE-D3(BJ)": -31.1, "ωB97M-V in C-PCM": -37.5}, "energy_without_thermal_terms_by_ωB97M-V_kJ_per_mol": -122.0, "centre": "B6", "centre's_charge": 1.03, "centre's_neighbours": [{"atoms": "B6–O5", "group": "OH(Si), which leaves", "length_ang": 1.522, "bond_order": 0.63, "charge": -0.77, "hydrogen_bonds_accepted": 0}, {"atoms": "B6–F7", "group": "F", "length_ang": 1.4, "bond_order": 0.74, "charge": -0.51, "hydrogen_bonds_accepted": 0, "angle_from_the_leaving_atom": 106}, {"atoms": "B6–F8", "group": "F", "length_ang": 1.402, "bond_order": 0.73, "charge": -0.51, "hydrogen_bonds_accepted": 0, "angle_from_the_leaving_atom": 109}, {"atoms": "B6–O10", "group": "O(O)", "length_ang": 1.45, "bond_order": 0.76, "charge": -0.48, "hydrogen_bonds_accepted": 0, "angle_from_the_leaving_atom": 110}]}, {"point": "held point 2", "what": "No lower saddle was found for this part, in which B6–O5 breaks. In its place this is the structure relaxed with O5–B6 held apart, from which DFT falls to the bonded side when it's let go.", "force_left_on_that_bond_eV_per_ang": 0.09, "free_energy_at_25_C_kJ_per_mol": {"ωB97M-V": 10.9, "PBE0-D3(BJ)": 8.5, "r²SCAN-D4": 1.9, "LC-ωPBE-D3(BJ)": 17.5, "ωB97M-V in C-PCM": 4.5}, "energy_without_thermal_terms_by_ωB97M-V_kJ_per_mol": -67.4, "centre": "B6", "centre's_charge": 1.13, "centre's_neighbours": [{"atoms": "B6–O5", "group": "OH(Si), which leaves", "length_ang": 3.097, "bond_order": 0, "charge": -0.94, "hydrogen_bonds_accepted": 0}, {"atoms": "B6–F7", "group": "F", "length_ang": 1.333, "bond_order": 0.87, "charge": -0.44, "hydrogen_bonds_accepted": 0, "angle_from_the_leaving_atom": 92}, {"atoms": "B6–F8", "group": "F", "length_ang": 1.34, "bond_order": 0.85, "charge": -0.44, "hydrogen_bonds_accepted": 0, "angle_from_the_leaving_atom": 91}, {"atoms": "B6–O9", "group": "O(O)", "length_ang": 1.342, "bond_order": 1.03, "charge": -0.46, "hydrogen_bonds_accepted": 0, "angle_from_the_leaving_atom": 89}]}, {"point": "the products' complex", "molecules": "BH₂O₃F₂⁻ + SiH₄O₄ + 2 H₂O", "free_energy_at_25_C_kJ_per_mol": {"ωB97M-V": -89.0, "PBE0-D3(BJ)": -87.7, "r²SCAN-D4": -91.6, "LC-ωPBE-D3(BJ)": -86.5, "ωB97M-V in C-PCM": -98.3}, "energy_without_thermal_terms_by_ωB97M-V_kJ_per_mol": -180.5, "centre": "B6", "centre's_charge": 1.02, "centre's_neighbours": [{"atoms": "B6–O5", "group": "OH(Si), which leaves", "length_ang": 4.316, "bond_order": 0, "charge": -0.95, "hydrogen_bonds_accepted": 0}, {"atoms": "B6–F7", "group": "F", "length_ang": 1.416, "bond_order": 0.73, "charge": -0.52, "hydrogen_bonds_accepted": 0}, {"atoms": "B6–F8", "group": "F", "length_ang": 1.417, "bond_order": 0.71, "charge": -0.52, "hydrogen_bonds_accepted": 0}, {"atoms": "B6–O9", "group": "O(O)", "length_ang": 1.484, "bond_order": 0.7, "charge": -0.43, "hydrogen_bonds_accepted": 1}, {"atoms": "B6–O13", "group": "OH", "length_ang": 1.458, "bond_order": 0.77, "charge": -0.76, "hydrogen_bonds_accepted": 2}]}], "barrier": {"at_25_C_kJ_per_mol": {"ωB97M-V": 110.7, "PBE0-D3(BJ)": 107.2, "r²SCAN-D4": 104.6, "LC-ωPBE-D3(BJ)": 115.9, "ωB97M-V in C-PCM": 113.4}, "range_over_the_methods_kJ_per_mol": 11.3, "that_range_as_percent_of_ωB97M-V's_barrier": 10, "by_ωB97M-V_it_runs": "from intermediate 1 to held point 2", "its_parts_by_ωB97M-V_kJ_per_mol": {"energy_in_a_vacuum": 110.4, "the_continuum": 13.0, "zero_point_energy": -9.5, "thermal_enthalpy": 1.3, "minus_T_times_entropy": -4.4}, "the_same_rise_by_the_structures'_B3LYP-D4_kJ_per_mol": 108.6}, "rates": [{"celsius": 25, "barrier_by_ωB97M-V_kJ_per_mol": 110.7, "log10_of_the_rate_per_second_with_1_mol_per_L_of_etchant": {"ωB97M-V": -6.6, "PBE0-D3(BJ)": -6.0, "r²SCAN-D4": -5.5, "LC-ωPBE-D3(BJ)": -7.5, "ωB97M-V in C-PCM": -7.1}, "log10_of_the_dilute_rate_constant_from_the_separate_reactants_by_ωB97M-V_L_per_mol_s": "so high that the reactants' meeting would limit it"}, {"celsius": 80, "barrier_by_ωB97M-V_kJ_per_mol": 110.3, "log10_of_the_rate_per_second_with_1_mol_per_L_of_etchant": {"ωB97M-V": -3.4, "PBE0-D3(BJ)": -2.9, "r²SCAN-D4": -2.5, "LC-ωPBE-D3(BJ)": -4.2, "ωB97M-V in C-PCM": -3.8}}], "other_minima": [{"point": "intermediate 3", "what": "an adduct", "molecules": "BSiH₄O₅F₂⁻ + H₂O₂ + 2 H₂O", "free_energy_at_25_C_kJ_per_mol": {"ωB97M-V": -93.7, "PBE0-D3(BJ)": -93.9, "r²SCAN-D4": -94.1, "LC-ωPBE-D3(BJ)": -93.2, "ωB97M-V in C-PCM": -102.7}, "energy_without_thermal_terms_by_ωB97M-V_kJ_per_mol": -186.2, "centre": "B6", "centre's_charge": 1.01, "centre's_neighbours": [{"atoms": "B6–O5", "group": "O(Si), which leaves", "length_ang": 1.435, "bond_order": 0.8, "charge": -0.92, "hydrogen_bonds_accepted": 0}, {"atoms": "B6–F7", "group": "F", "length_ang": 1.43, "bond_order": 0.7, "charge": -0.53, "hydrogen_bonds_accepted": 0, "angle_from_the_leaving_atom": 109}, {"atoms": "B6–F8", "group": "F", "length_ang": 1.433, "bond_order": 0.69, "charge": -0.54, "hydrogen_bonds_accepted": 0, "angle_from_the_leaving_atom": 111}, {"atoms": "B6–O12", "group": "OH", "length_ang": 1.475, "bond_order": 0.73, "charge": -0.75, "hydrogen_bonds_accepted": 2, "angle_from_the_leaving_atom": 111}]}], "net_reaction": {"about": "That bond's reaction with the neutral reagent, between separate molecules in the continuum with no explicit water, each at 1 mol/L but for water, which is pure. Against eight measured equilibria, ωB97M-V's net reactions are 28 kJ/mol (109%) too favourable for the four in which HF replaces a borate's OH, and 6 (47%) off on average for the rest.", "smiles": "OO + O[Si](O)(O)OB(F)F >> OOB(F)F + O[Si](O)(O)O", "free_energy_at_25_C_kJ_per_mol": {"ωB97M-V": 12.8, "PBE0-D3(BJ)": 12.7, "r²SCAN-D4": 9.9, "LC-ωPBE-D3(BJ)": 14.1, "CCSD(T)": 12.7, "ωB97M-V in C-PCM": 13.9}, "energy_without_thermal_terms_by_ωB97M-V_kJ_per_mol": 19.6}, "other_saddles_or_held_points": {"about": "These are the structures' own B3LYP-D4 energies, with no thermal terms, above the reactants' complex. None is on the paths above.", "list": [{"between": ["the reactants' complex", "intermediate 3"], "is_a_saddle": false, "energy_kJ_per_mol": 2.6, "changing_bonds_ang": ["B–O 3.10"]}, {"between": ["the products' complex", "intermediate 1"], "is_a_saddle": false, "energy_kJ_per_mol": 32.6, "changing_bonds_ang": ["O–B 3.10"]}]}, "starts_in_the_search": 8398, "doubts": ["Some of these results are doubtful; see the notes after them."], "series": ["B–OSi(OH)₃, with OH or F on the centre, in which what changes is the number of F groups on the centre", "BF₂–OSi(OH)₃ with each etchant"], "structures_ang": {"the separate cluster": ["O -1.781 0.660 1.053", "Si -0.411 -0.077 0.591", "O 0.725 0.113 1.736", "O -0.546 -1.670 0.285", "O -0.028 0.740 -0.793", "B 0.957 0.749 -1.697", "F 0.916 1.581 -2.739", "F 2.023 -0.056 -1.617", "H -2.229 0.372 1.863", "H 1.533 -0.423 1.716", "H -1.158 -1.988 -0.396"], "the reactants' complex": ["O -0.511 2.130 0.833", "Si 0.134 1.508 -0.547", "O 0.105 2.672 -1.709", "O -0.502 0.107 -0.930", "O 1.794 1.377 -0.333", "B 2.612 0.874 0.586", "F 3.936 0.839 0.381", "F 2.196 0.386 1.764", "O -2.397 -0.610 0.715", "O -1.828 -0.049 1.920", "O 0.938 -1.997 -0.164", "O -1.142 -0.542 -3.441", "O -0.040 -1.978 2.373", "H -0.985 1.457 1.376", "H -0.761 2.936 -2.053", "H -1.706 -0.354 0.017", "H -1.153 -0.745 2.182", "H -0.914 -0.274 -2.507", "H 0.676 -2.769 -0.687", "H -1.899 0.013 -3.678", "H 0.683 -1.702 2.956", "H 0.367 -2.044 1.469", "H 0.397 -1.235 -0.523"], "held point 1": ["O 2.333 1.991 1.607", "Si 1.208 1.060 0.836", "O 1.413 -0.504 0.922", "O -0.262 1.593 1.348", "O 1.426 1.580 -0.748", "B 0.766 2.211 -1.710", "F -0.436 2.785 -1.551", "F 1.300 2.338 -2.936", "O -0.798 -0.372 -2.397", "O -1.973 -1.067 -1.928", "O 1.208 -1.791 -1.358", "O -0.532 -2.028 1.797", "O -2.181 -0.255 0.652", "H 2.510 1.789 2.538", "H 1.318 -1.324 -0.470", "H -1.029 1.016 1.121", "H -2.085 -0.728 -0.999", "H -0.049 -0.936 -2.042", "H 0.930 -2.693 -1.140", "H 0.253 -1.453 1.525", "H -0.534 -2.021 2.766", "H -1.710 -0.984 1.144", "H -3.075 -0.209 1.022"], "intermediate 1": ["O -0.357 1.963 0.934", "Si 0.350 0.695 1.667", "O 0.543 1.211 3.214", "O -0.606 -0.647 1.626", "O 1.795 0.280 1.067", "B 2.268 -0.371 -0.125", "F 3.534 -0.959 0.137", "F 2.402 0.538 -1.209", "O 1.025 -2.396 0.335", "O 1.333 -1.400 -0.666", "O -2.761 -0.671 0.063", "O -0.731 1.966 -1.714", "O -0.928 -0.741 -1.961", "H -0.472 1.965 -0.056", "H 0.966 0.610 3.844", "H 0.344 -1.925 0.881", "H -0.085 -1.030 -1.521", "H -3.222 0.181 0.021", "H -1.468 -0.611 1.123", "H 0.064 2.275 -2.174", "H -0.795 1.002 -1.929", "H -2.215 -0.709 -0.759", "H -0.984 -1.227 -2.797"], "saddle 1": ["O 2.150 0.848 0.592", "Si 0.760 1.418 -0.074", "O -0.378 1.647 0.994", "O 1.187 2.724 -0.985", "O 0.290 0.201 -1.171", "B -0.853 0.330 -2.133", "F -1.406 -0.952 -2.303", "F -0.383 0.822 -3.365", "O -2.437 0.889 -0.431", "O -1.822 1.320 -1.673", "O -0.121 -2.569 1.609", "O -0.736 -0.236 2.796", "O 0.981 -2.062 -0.686", "H 2.928 0.743 0.024", "H -1.746 1.202 0.240", "H 0.471 3.258 -1.360", "H 0.565 -2.289 0.215", "H -0.960 -3.042 1.498", "H -0.358 -1.709 2.058", "H -0.147 -0.048 3.542", "H -0.574 0.505 2.133", "H 1.944 -2.102 -0.567", "H 0.645 -0.896 -0.953"], "intermediate 2": ["O 2.102 0.245 0.524", "Si 0.950 1.115 -0.238", "O -0.155 1.821 0.638", "O 1.798 2.063 -1.275", "O 0.159 -0.069 -1.235", "B -0.877 0.223 -2.312", "F -1.755 -0.868 -2.322", "F -0.228 0.351 -3.548", "O -2.274 1.465 -0.833", "O -1.513 1.502 -2.067", "O 0.821 -1.559 2.162", "O -1.027 0.336 2.674", "O 0.220 -2.429 -0.341", "H 1.790 -0.415 1.188", "H -1.545 1.669 -0.158", "H 1.349 2.842 -1.634", "H 0.443 -2.294 0.615", "H 1.164 -2.021 2.941", "H 0.096 -0.954 2.478", "H -1.928 0.059 2.449", "H -0.738 0.928 1.918", "H 0.954 -2.944 -0.711", "H 0.194 -1.064 -0.914"], "held point 2": ["O -0.531 1.778 1.127", "Si -1.162 0.381 1.667", "O -2.221 0.734 2.874", "O -0.068 -0.597 2.392", "O -1.945 -0.418 0.468", "B -1.261 0.969 -2.216", "F -1.982 2.042 -1.888", "F -1.879 0.000 -2.903", "O 0.041 0.802 -1.935", "O 0.638 1.887 -1.164", "O 2.807 0.682 -0.353", "O 1.746 -1.571 0.616", "O -0.500 -2.360 -0.745", "H -0.067 1.817 0.215", "H -2.799 1.501 2.759", "H 0.636 -0.988 1.816", "H 3.392 0.573 -1.117", "H 2.443 -2.181 0.900", "H 1.993 1.174 -0.702", "H -0.408 -2.155 -1.688", "H 2.209 -0.772 0.233", "H -1.460 -1.146 -0.003", "H 0.381 -2.152 -0.351"], "the products' complex": ["O -3.442 1.496 -1.362", "Si -2.073 0.820 -0.762", "O -0.798 1.604 -1.419", "O -2.071 0.950 0.870", "O -2.170 -0.740 -1.231", "B 2.107 -0.589 -0.677", "F 3.515 -0.733 -0.720", "F 1.531 -1.228 -1.803", "O 1.709 0.829 -0.863", "O 2.277 1.681 0.154", "O -0.813 -2.453 0.329", "O 0.383 0.832 1.975", "O 1.582 -1.133 0.569", "H -3.540 2.458 -1.305", "H 0.121 1.303 -1.195", "H -1.196 0.926 1.337", "H 1.624 1.599 0.892", "H -1.692 -1.414 -0.677", "H -0.641 -3.299 -0.112", "H 0.516 0.842 2.935", "H 0.779 -0.013 1.644", "H 0.074 -2.023 0.413", "H 2.218 -1.715 1.009"], "intermediate 3": ["O -0.307 2.128 -0.406", "Si -0.933 1.485 0.964", "O -2.143 0.426 0.654", "O -1.601 2.774 1.732", "O 0.233 0.829 1.870", "B 0.863 -0.442 2.087", "F 2.096 -0.247 2.785", "F 0.047 -1.284 2.912", "O -0.748 -2.490 -0.563", "O -1.623 -1.512 -1.157", "O 1.686 0.480 -1.282", "O 1.133 -1.123 0.807", "O -0.053 -0.589 -3.096", "H 0.467 1.649 -0.788", "H -1.965 -0.297 0.000", "H -2.145 2.606 2.516", "H -1.084 -1.158 -1.927", "H 1.630 -0.142 -0.508", "H 2.617 0.730 -1.372", "H 1.755 -1.856 0.932", "H -0.112 -1.938 -0.025", "H 0.650 -0.165 -2.546", "H -0.462 0.138 -3.590"]}, "notes_on_the_results": {"doubts": ["The highest point of the climb is held point 2, and no saddle, so the barrier is only a rough one."]}, "run_times": ["search by a learned potential (OrbMol-v2) plus a model of solvation, 3 runs (11 to 23 atoms): 91 to 1,298 s each on 16 vCPUs (AMD EPYC).", "convergence of saddles, with the descents to their ends, by B3LYP-D4 in C-PCM water, in PySCF, 5 runs (23 atoms): 404 to 991 s each on 8 vCPUs (AMD EPYC, Intel Xeon).", "relaxation of the lowest candidates by B3LYP-D4 in C-PCM water, in PySCF, 5 runs (23 atoms): 277 to 581 s each on 8 vCPUs (AMD EPYC, Intel Xeon).", "vibrations by B3LYP-D4 in C-PCM water, in PySCF, 8 runs (23 atoms): 551 to 897 s each on 16 vCPUs (AMD EPYC, Intel Xeon).", "def2-TZVPD single points in PySCF, in four functionals in SMD water, and in ωB97M-V also in C-PCM and a vacuum, 14 runs (4 to 23 atoms): 22 to 1,085 s each on 4 vCPUs (AMD EPYC, Intel Xeon).", "relaxation of the lowest candidates by B3LYP-D4 in C-PCM water, in PySCF, 5 runs (4 to 12 atoms): 19 to 232 s each on 4 vCPUs (AMD EPYC, Intel Xeon).", "vibrations by B3LYP-D4 in C-PCM water, in PySCF, 5 runs (4 to 12 atoms): 13 to 215 s each on 4 vCPUs (AMD EPYC).", "search by a learned potential (OrbMol-v2) plus a model of solvation, 3 runs (4 to 9 atoms): 60 to 208 s each on 4 vCPUs (AMD EPYC, Intel Xeon)."]}